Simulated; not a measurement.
{"formula": "Ni2GeS3", "space_group": "Cc", "property": "magnetic ground state among collinear orders", "method": {"name": "r²SCAN", "program": "dft", "known_error": "On metals of V to Ni other than oxides and halides in our tests, it told rightly whether a magnet has a net moment or is an antiferromagnet in 82 of 96, made strong magnets' net moments 14% too large on average, and gave moments to 13 of 22 that have no magnetic order. Its competing phases and elements may have used one too. Put on one zero, their energies agreed within 0.13 meV per atom in nine of ten, but about one magnetic run in fifty ended in another state."}, "notes": ["The moments are spins alone, and a site's is that within a sphere whose radius is about 0.4 of its atom's shortest bond.", "A label such as Ni1 counts that element's sites, in the structure's order.", "Plain r²SCAN's moments in the antiferromagnetic metals that we tested were about right where the measured ones are large, but 1 to 2 μB too high where those are about 2 μB or less. Plain r²SCAN also gives moments, small or large, to many metals that have no magnetic order.", "Without a U, r²SCAN can turn an insulating sulfide or selenide with moments into a metal, as r²SCAN did GaV₄S₈ in our tests, though most such metals had no gap in HSE06 either."], "caution": "Some of these results are doubtful; see the notes after them.", "values": {"magnetic_order": "antiferromagnetic", "kind_of_order_is_decided_in_this_method": false, "net_moment_μB_per_formula_unit": 0.0, "site_moments_μB": {"Ni1": [0.34, -0.34], "Ni2": [0.5, -0.5], "S2": [0.06, -0.06]}, "list_of_orders": [{"order": "the ground state's order (spins opposed in all of the Ni1–Ni1 pairs at 3.62 Å and none at 5.14 Å)", "energy_meV_per_magnetic_atom": -1.6}, {"order": "parallel spins (0.2 μB on only half of the Ni)", "energy_meV_per_magnetic_atom": -1.0}, {"order": "spins opposed in none of the Ni1–Ni1 pairs at 3.62 Å and all at 5.14 Å (0.3 μB on only half of the Ni)", "energy_meV_per_magnetic_atom": -0.9}, {"order": "no moments", "energy_meV_per_magnetic_atom": 0}]}, "structure": {"cell": {"a": 6.33, "b": 10.995, "c": 6.239, "beta": 109.24}, "sites": [["Ni", "4a", 0, 0.0851, 0], ["Ni", "4a", 0.0047, 0.2492, 0.5063], ["Ge", "4a", 0.018, 0.4103, 0.0218], ["S", "4a", 0.3689, 0.0894, 0.1226], ["S", "4a", 0.372, 0.2587, 0.6351], ["S", "4a", 0.3992, 0.4187, 0.1313]], "relaxed_in": "r²SCAN", "starting_structure": "a calculated one from the Alexandria database"}, "ground_state": {"method": "r²SCAN", "program": "dft", "energy_above_hull_meV_per_atom": 106}, "notes_on_the_results": {"notes": ["By their coarse meshes of k-points, the list's energies can be several meV off.", "The magnetic order is undecided, since the lowest states are too close to rank with confidence. One of them has a net moment of 0.5 μB per formula unit, and the values are for another. Spins are parallel out to 3.58 Å, and opposed in all of the Ni1–Ni1 pairs at 3.64 Å and in none of the Ni2–Ni2 pairs at 3.64 Å. The spins form (010) layers 1.9 Å apart, three up and three down. DFT often gives a metal weak moments that the real one lacks, so this one's may not be real.", "This is the lowest state found from ten collinear starts. The list's distances and energies, per Ni, are from rougher runs with fewer k-points, on the structure relaxed from parallel spins. With the two compared states relaxed and with the full k-points, this state lies 2.6 meV per Ni below parallel spins."]}}